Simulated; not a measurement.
{"formula": "La4Rh3Si", "space_group": "Pmm2", "property": "optical response and colour of a metal", "method": {"name": "r²SCAN", "program": "dft", "known_error": "In our tests on 21 metals, its reflectance near 633 nm missed the measured one by 4 percentage points in the median, but by 19 to 28 in copper, TiN and AuAl₂, and in an earlier test by 38 in VN."}, "notes": ["The spectrum is that of independent particles, without local fields or spin–orbit coupling. The free electrons' damping isn't calculated, but taken as 0.1 eV. The transitions between bands are smeared by 0.1 eV, and their lifetimes, which would smooth peaks and dips, are left out.", "A reflectance is a flat surface's at normal incidence, and the colour is that of its mirror reflection in daylight. They and ε are means over polarisations. The film is free-standing and has that mean ε, and the sunlight is AM1.5G. The sphere is far smaller than the wavelength, and a value for a range is a mean over photon energy.", "r²SCAN misplaces the f levels of La, so the transitions from or to them are unreliable.", "The lowest plasmon is taken as the first energy at which ε₁ rises through zero with an ε₂ under 2, or under 5 if that zero is sharp. The strongest peak of energy loss can lie far higher. Over 8 eV ε₁ often grazes zero, so the plasmon can be many eV wide, and another zero could have counted. Its energy hasn't been tested against measurement."], "structure": {"cell": {"a": 4.209, "b": 4.292, "c": 10.804}, "sites": [["La", "1a", 0, 0, 0], ["La", "1b", 0, 0.5, 0.2905], ["La", "1c", 0.5, 0, 0.5059], ["La", "1d", 0.5, 0.5, 0.7787], ["Rh", "1a", 0, 0, 0.7397], ["Rh", "1b", 0, 0.5, 0.5524], ["Rh", "1c", 0.5, 0, 0.2075], ["Si", "1d", 0.5, 0.5, 0.0844]], "relaxed_in": "r²SCAN", "starting_structure": "a calculated one from the Alexandria database"}, "values": {"unscreened_plasma_energy_of_free_electrons_eV": 2.81, "least_unscreened_plasma_energy_over_polarisations_eV": 2.01, "polarisation_of_plasmon_and_onset": "along b", "lowest_plasmon_eV": 10.78, "interband_onset_eV": null, "reflectance_percent": {"450 nm": 54, "550 nm": 56, "633 nm": 57, "650 nm": 57}, "permittivity_at_633_nm": {"ε1": -0.03, "ε2": 25}, "interband_ε2": {"0.5 eV": 50, "0.75 eV": 44, "1 eV": 35, "1.25 eV": 30, "1.5 eV": 27, "2 eV": 24, "3 eV": 15, "5 eV": 7.0}, "plasmonic_quality_−ε1/ε2_at_633_nm": 0.0, "colour_CIELAB": {"L*": 79, "a*": 1, "b*": 2, "C*": 3}, "sunlight_absorbed_by_an_opaque_piece_percent": 42, "daylight_through_a_10_nm_film_percent": 21, "width_of_hyperbolic_range_eV": 0.0, "absorption_of_a_small_sphere_in_water_um2_per_um3": {"400 to 700 nm": 14, "700 to 1350 nm": 4.5}, "mean_interband_ε2_from_800_to_2500_nm": 36}, "ground_state": {"method": "r²SCAN", "program": "dft", "energy_above_hull_meV_per_atom": 58, "magnetic_order": "none"}, "notes_on_the_results": {"notes": ["The free electrons' plasma energy is 2.81 eV (3.1 along a, 3.1 along b and 2.0 along c). The plasmon is given for light polarised along b, where the crystal conducts best. That polarisation's ε₁ first rises through zero at 1.42 eV, but with an ε₂ of 21 that is too damped to count as a plasmon. The lowest zero that is sharp, or has little loss, is the plasmon at 10.78 eV.", "For light polarised along b, the ε₂ of the transitions between bands is already over 1 at 0.3 eV, the lowest energy that is looked at, so no onset is given. A clear window, in which it stays under 1 just above the plasmon, is looked for only where the plasmon lies under 5 eV.", "At 633 nm, by axis, ε is −0.36 + 24i along a, −0.80 + 22i along b and 1.1 + 28i along c. Depending on the polarisation, it reflects 57% along a, 56% along b and 59% along c, a contrast of 3 points.", "The absorption of a small sphere of it in water has no strong, clear peak between 0.5 and 5 eV, but rises to 77 μm² per μm³ by 5 eV. The sphere's plasmon needs ε₁ near −3.5 and a small ε₂.", "From 0.3 eV, the lowest energy that is looked at, to 1.41 eV, ε₁ is negative for one polarisation and positive for another, and that is the widest of several such stretches. But to count as hyperbolic it has to be larger in size than ε₂ in both, and no such range is 0.05 eV wide. Within that stretch it comes nearest at 0.41 eV, where ε is −22 + 62i along a, −28 + 105i along b and 15 + 42i along c."]}, "run_times": {"this_property": ["r²SCAN single point with independent-particle optics (8 atoms, 294 k-points, 147-point k-mesh for the optics, 169 bands, k·p interpolation between the k-points): 2.1 min on 4 vCPUs (AMD EPYC)."]}}